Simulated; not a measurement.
{"formula": "C14H14CuN2O6", "space_group": "P-1", "property": "effective masses", "method": {"name": "r²SCAN+rVV10 without spin–orbit coupling or phonons, as the bare bands' conductivity masses, averaged over each edge's carriers at 300 K", "program": "The DFT code and BoltzTraP2 26.3.1"}, "notes": ["A carrier's mass is the harmonic mean over directions.", "The distance to the next band is the least at one k-point, among the states within 0.1 eV of the edge.", "A density-of-states mass is that of one band with both spins which would hold as many carriers.", "The moments are held in their order, which a real crystal may have lost at 300 K. Another order, even of nearly the same energy, can halve or double a heavy mass.", "Values are capped at 50 mₑ. A heavier mass is only rough, and the interpolation's noise can make it far too light.", "Coordinates of k are in the reciprocal axes of the conventional cell.", "The remaining notes are on the crystal's structure and ground state.", "r²SCAN binds monovalent Cu in oxides too weakly against divalent Cu and the metal, by about 0.1 eV for each Cu atom in our test against measurement. So it makes Cu₂O unstable against CuO and Cu, though the real one is stable.", "Without a U, the gap in r²SCAN+rVV10 of a compound with moments on an open d shell can be several times too narrow.", "r²SCAN+rVV10 can choose the wrong magnetic order, or give one to a crystal that really has none."], "caution": "Some of these results are doubtful; see the notes after them.", "values": {"electron_mass_mₑ": 14, "electron_masses_by_direction_mₑ": {"along a": 6.5, "at 5° from b": 23, "at 2° from the normal to the ab plane": "over 50"}, "electron_density_of_states_mass_mₑ": 4.6, "effective_density_of_conduction_states_at_300_K_per_cm3": 2.5e+20, "conduction_bottom_at": "zone-boundary point k = (0, 0, 0.5)", "distance_to_the_next_conduction_band_of_its_spin_eV": 0.03, "distance_to_the_conduction_bottom_of_the_other_spin_eV": 0.94, "hole_mass_mₑ": 4.1, "hole_masses_by_direction_mₑ": {"along a": 1.4, "at 10° from c": "over 50", "at 9° from the normal to the ac plane": "over 50"}, "hole_density_of_states_mass_mₑ": 4.8, "effective_density_of_valence_states_at_300_K_per_cm3": 2.6e+20, "valence_top_at": "Γ", "distance_to_the_next_valence_band_of_its_spin_eV": 0.38, "distance_to_the_valence_top_of_the_other_spin_eV": 0.38}, "structure": {"cell": {"a": 8.424, "b": 8.946, "c": 9.839, "alpha": 99.87, "beta": 95.77, "gamma": 93.43}, "sites": [["N", "2i", 0.1159, 0.3003, 0.1649], ["N", "2i", 0.2973, 0.1359, 0.3457], ["H", "2i", 0.0715, 0.8365, 0.7927], ["H", "2i", 0.0833, 0.7501, 0.211], ["H", "2i", 0.1635, 0.0824, 0.497], ["H", "2i", 0.1445, 0.5246, 0.8141], ["H", "2i", 0.2124, 0.8712, 0.0343], ["H", "2i", 0.1847, 0.3436, 0.7297], ["H", "2i", 0.2576, 0.8207, 0.4843], ["H", "2i", 0.2956, 0.4357, 0.1081], ["H", "2i", 0.3123, 0.1306, 0.8103], ["H", "2i", 0.3868, 0.9942, 0.9063], ["H", "2i", 0.4197, 0.4952, 0.8064], ["H", "2i", 0.4377, 0.1738, 0.192], ["H", "2i", 0.4544, 0.7384, 0.3172], ["H", "2i", 0.4685, 0.3075, 0.9458], ["Cu", "2i", 0.2172, 0.3408, 0.36], ["C", "2i", 0.0219, 0.786, 0.8734], ["C", "2i", 0.0268, 0.7374, 0.1051], ["C", "2i", 0.0407, 0.5717, 0.4777], ["C", "2i", 0.0981, 0.8056, 0.0076], ["C", "2i", 0.1188, 0.3491, 0.9337], ["C", "2i", 0.1847, 0.3669, 0.0712], ["C", "2i", 0.2012, 0.4207, 0.8302], ["C", "2i", 0.2491, 0.0407, 0.4271], ["C", "2i", 0.3038, 0.8966, 0.4204], ["C", "2i", 0.4031, 0.093, 0.2564], ["C", "2i", 0.4119, 0.8513, 0.327], ["C", "2i", 0.4211, 0.0934, 0.8614], ["C", "2i", 0.4647, 0.9515, 0.2441], ["C", "2i", 0.4629, 0.4849, 0.5659], ["O", "2i", -0.0029, 0.3005, 0.4699], ["O", "2i", 0.1401, 0.5476, 0.3894], ["O", "2i", 0.337, 0.3975, 0.5493], ["O", "2i", 0.3658, 0.4551, 0.8786], ["O", "2i", 0.4668, 0.4526, 0.3184], ["O", "2i", 0.493, 0.2094, 0.9709]], "relaxed_in": "r²SCAN+rVV10", "starting_structure": "a measured one from the Crystallography Open Database"}, "ground_state": {"method": "r²SCAN+rVV10", "program": "dft", "energy_above_hull_meV_per_atom": 227, "magnetic_order": "ferromagnetic", "kind_of_order_is_decided_in_this_method": false}, "notes_on_the_results": {"notes": ["Electrons, whose edge lies at the zone-boundary point k = (0, 0, 0.5): 6.51 mₑ along a, 23.4 at 5° from b and 56 at 2° from the normal to the ab plane, with a harmonic mean of 14.0. Their density-of-states mass, that of one band with both spins which would hold as many carriers as all their valleys do, is 4.64 mₑ. At the edge's own wavevector, the next band of its spin lies 0.13 eV higher. Among the states within 0.1 eV of the edge, that vertical distance falls to about 0.03 eV. The other spin's edge lies about 0.94 eV higher.", "The valence band comes within 0.02 eV of its top at the zone-boundary point k = (0, 0, 0.5) too.", "Holes, whose edge lies at Γ: 1.37 mₑ along a, 540 at 10° from c and 1200 at 9° from the normal to the ac plane, with a harmonic mean of 4.10. Their band comes within 0.02 eV of that edge at the zone-boundary point k = (0, 0, 0.5), where the gap counts as direct. Their density-of-states mass, that of one band with both spins which would hold as many carriers as all their valleys do, is 4.80 mₑ. At the edge's own wavevector, the next band of its spin lies 0.59 eV lower. Among the states within 0.1 eV of the edge, that vertical distance falls to about 0.38 eV. The other spin's edge lies about 0.38 eV lower.", "The gap of these bands, 1.28 eV, is well under HSE06's, 3.86, but HSE06 can overstate the gaps of such compounds, so either may be the nearer.", "The remaining notes are on the crystal's structure and ground state.", "The magnetic order is undecided, since the lowest states are too close to rank with confidence."], "on_the_method": {"known_error": "We have no test on magnets or on bands as narrow as its electrons' and holes', whose masses depend strongly on the functional, and whose real carriers often hop as small polarons."}}, "run_times": {"this_property": ["r²SCAN+rVV10 single point with band energies, 4 runs (74 atoms, 64 k-points, spin-polarised): from 84 s (bands at 38 k-points) to 3.8 min (bands at 320 k-points) on 16 vCPUs (AMD EPYC), summing to 12 min.", "BoltzTraP2, band interpolation and Boltzmann transport (74 atoms, 6 bands, 295 irreducible k-points): 3 s on 4 vCPUs (AMD EPYC).", "Together these used 3.1 vCPU-hours."]}}